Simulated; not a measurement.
{"formula": "Cd2Sn2AsP3", "space_group": "C2", "property": "relaxed structure and formation energy", "method": {"name": "r²SCAN+rVV10", "program": "dft", "known_error": "On compounds with a large volume per atom in our tests, it missed measured formation enthalpies by 0.06 eV per atom and volumes by 1.7% on average. Its competing phases and elements may have used any of our builds. Put on one zero, their energies agreed within 0.13 meV per atom in nine of ten, but about one magnetic run in fifty ended in another state."}, "notes": ["A learned potential took the relaxation's first steps, and DFT finished it. No distortion of lower symmetry was looked for, except any that an order of spins or orbitals brings, so the crystal may be unstable against one.", "The values with spin–orbit coupling rest on a further run, with no atom moved. All the others leave it out.", "The hull is built from a list of measured and predicted phases of these elements, in the same method. Most of those were relaxed by a learned potential and then loosely by DFT, which in a few left the potential's cell as it was.", "A label such as P1 counts that element's sites, in the structure's order.", "Our list of phases has no other structure of this formula, so none was compared."], "caution": "Some of these results are doubtful; see the notes after them.", "values": {"formation_energy_eV_per_atom": -0.166, "energy_above_hull_meV_per_atom": 2, "cohesive_energy_eV_per_atom": 3.08, "band_gap_eV": 0.6, "gap_is_direct": true, "least_direct_gap_eV": 0.6, "density_g_per_cm3": 5.06, "volume_Å3_per_atom": 25.86, "magnetic_order": "none", "formation_energy_with_spin_orbit_eV_per_atom": -0.164, "band_gap_with_spin_orbit_eV": 0.58, "least_direct_gap_with_spin_orbit_eV": 0.58, "dimensions_of_bonding": 3, "is_polar": true, "nearest_neighbours_Å": {"Sn–P": 2.52, "Cd–P": 2.56, "Sn–As": 2.6}, "neighbours": {"Cd": "3 P (2 at 2.56 and 1 at 2.57 Å) and 1 As at 2.64 Å [CdP₃As tetrahedron, angles 105 to 114°]", "Sn": "3 P (2 at 2.52 and 1 at 2.53 Å) and 1 As at 2.60 Å [SnP₃As tetrahedron]", "As": "2 Sn at 2.60 Å and 2 Cd at 2.64 Å", "P1": "2 Sn at 2.52 Å and 2 Cd at 2.56 Å", "P2": "2 Sn at 2.52 and 2.53 Å and 2 Cd at 2.56 and 2.57 Å"}, "lowest_mixture_of_other_formulas": [{"formula": "CdSnP2", "space_group": "I-42d", "share_of_atoms": 0.75, "formation_energy_eV_per_atom": -0.164, "structure_is_from": "the Materials Project"}, {"formula": "CdSnAs2", "space_group": "I-42d", "share_of_atoms": 0.25, "formation_energy_eV_per_atom": -0.181, "structure_is_from": "the Materials Project"}], "energy_above_that_mixture_meV_per_atom": 2}, "structure": {"cell": {"a": 13.079, "b": 5.939, "c": 5.977, "beta": 116.97}, "sites": [["Cd", "4c", 0.1297, 0, 0.8697], ["Sn", "4c", 0.1256, 0.511, 0.3785], ["As", "2a", 0, 0.2561, 0], ["P", "2b", 0, 0.751, 0.5], ["P", "4c", 0.2505, 0.2596, 0.7409]], "relaxed_in": "r²SCAN+rVV10", "before_relaxation": {"source": "a calculated one from the Open Quantum Materials Database", "space_group": "C2", "cell": {"a": 13.209, "b": 6.014, "c": 6.026, "beta": 116.95}, "sites": [["Cd", "4c", 0.1283, 0, 0.8707], ["Sn", "4c", 0.1268, 0.5129, 0.3822], ["As", "2a", 0, 0.2604, 0], ["P", "2b", 0, 0.7531, 0.5], ["P", "4c", 0.25, 0.2586, 0.7422]]}}, "notes_on_the_results": {"notes": ["With a gap as narrow as this crystal's, r²SCAN+rVV10 can put the wrong valley lowest, as it does in Ge.", "Through its 1 As and 3 P, Cd shares corners with 4 Cd (Cd–P/As–Cd 106 to 110°) and 8 Sn. Through its 1 As and 3 P, Sn shares corners with 8 Cd and 4 Sn (Sn–P/As–Sn 109 to 111°).", "The formation energy is relative to hcp Cd, grey Sn, grey As and black P (measured enthalpies usually start from red P or else from white P, which lies higher).", "The relaxed crystal is itself among the listed phases, one from OQMD.", "No moments survive from a start with parallel spins.", "The band gap is direct, at Γ.", "At its size, the gap in r²SCAN+rVV10 is typically 20 to 40% too narrow, by our tests, and can be under half the real one."]}, "run_times": {"relaxation_and_ground_state": ["The learned potential PET-MAD, first guess at the structure, which DFT may not use (8 atoms): 10 s on 4 vCPUs (Intel Xeon).", "r²SCAN+rVV10 single point, 3 runs (8 atoms): from 10 s (60 k-points) to 18 s (200 k-points) on 4 vCPUs (AMD EPYC), summing to 43 s.", "r²SCAN+rVV10 single point (8 atoms, 240 k-points): 8 s on 16 vCPUs (AMD EPYC).", "r²SCAN+rVV10 relaxation (8 atoms, 96 k-points, 5 steps): 9 s on 16 vCPUs (AMD EPYC).", "r²SCAN+rVV10 single point with band energies (8 atoms, 128 k-points, bands at 194 k-points): 17 s on 16 vCPUs (AMD EPYC).", "r²SCAN+rVV10 single point with band energies (8 atoms, 128 k-points, bands at 5 k-points): 14 s on 4 vCPUs (AMD EPYC).", "r²SCAN+rVV10+SOC single point with band energies (8 atoms, 60 k-points, bands at 10 k-points): 14 s on 16 vCPUs (AMD EPYC).", "Together these used 17 vCPU-minutes."]}}